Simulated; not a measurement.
{"material": "amorphous Al₇₃B₁₅Ca₁₂ oxide", "family": "silicate glasses and oxynitrides", "design": {"base": "Al", "second": "B", "second_percent": 15, "third": "Ca", "third_percent": 12, "fourth": null, "fourth_percent": 0, "nitrogen": 0}, "nominal_atomic_percent": {"Al": 29.92, "B": 6.15, "Ca": 4.92, "O": 59.02}, "method": "One cell of this glass, which learned potentials quenched from the melt and DFT then relaxed. One cell's values scatter about the glass's. Springs kept the hot anions from pairing. So fast a quench leaves more disorder than a real glass has, and the composition may really crystallise or unmix. VASP then calculated the cells in r²SCAN+rVV10 at one k-point, without spin. A cell counts as relaxed if no force is over 0.15 eV/Å. A learned potential proposes how the ions follow a strain or a field, and directions in which it slides are pinned. That can leave one cell's modulus a fifth too high. The moduli are Voigt's averages, an upper bound. Neighbours are counted within 1.32 times the cation's usual distance to its three nearest anions, and their means are over the cations. The mean bond length averages each kind of bond's median. The formation energy is from the elements' crystals and molecules, whose runs had their own cutoff and k-meshes, with no correction. The electrons' responses are plain r²SCAN's. The spectrum is of independent electrons on a finer mesh, with the empty bands raised by HSE06's shift. Tauc's line is fitted where α is 30,000 to 200,000 per cm, and no gap is given where it ends well below the cells' lowest transitions. The index is at 633 nm, from ε∞ in a finite field, with that spectrum's dispersion.", "check_against_measurements": {"summary": "Against measurements on dense films and bulk glasses of oxides and oxynitrides, this method's mean error, and its root-mean-square error in a change, were: density 1% low and 5% (45 cases); Young's modulus 18% low and 21% (29 cases); index 1% high and 3% (34 cases); dielectric constant κ 3% low and 37% (76 cases); Tauc gap 13% low and 23% (31 cases, and 1 with no value). Over amorphous materials of all sorts, they were 1% high and 2% for 50 bond lengths, and 1% high and 13% for 53 coordination numbers. No formation energy or thermal conductivity was compared.", "properties": {"density": {"bar": "met", "least_change_taken_as_resolved": "12%"}, "Young's modulus": {"bar": "missed, with an error in a change of 21% (23% among films), against a bar of 11% and 64% for predicting no change", "least_change_taken_as_resolved": "26%"}, "refractive index": {"bar": "missed, with an error in a change of 4.1% among films, against a bar of 3.5% and 19% for predicting no change", "least_change_taken_as_resolved": "7%"}, "dielectric constant κ": {"bar": "missed, with an error in a change of 37% (45% among films), against a bar of 15% and 90% for predicting no change", "least_change_taken_as_resolved": "45%"}, "Tauc gap": {"bar": "missed, with an error in a change of 23%, against a bar of 9% and 39% for predicting no change", "least_change_taken_as_resolved": "26%"}, "mean bond length": {"bar": "missed, with an error in a change of 2.7% among films, against a bar of 2% and 22% for predicting no change", "least_change_taken_as_resolved": "4%"}, "mean coordination number": {"bar": "missed, with an error in a change of 13% (15% among films), against a bar of 10% and 69% for predicting no change", "least_change_taken_as_resolved": "17%"}}}, "atoms_in_the_cell": {"Al": 30, "B": 6, "Ca": 5, "O": 59}, "density_g_per_cm3": 2.949, "youngs_modulus_gpa": 100.625, "mean_coordination": 4.366, "mean_bond_length_angstrom": 1.836, "formation_energy_ev_per_atom": -3.141, "static_dielectric_constant": 7.589, "refractive_index": 1.656, "tauc_gap_ev": 5.684, "bulk_modulus_gpa": 102.261, "shear_modulus_gpa": 37.659, "electronic_dielectric_constant": 2.703, "hse06_gap_between_levels_at_gamma_ev": 5.391, "failures": [], "structure_from_the_learned_potential": {"cubic_cell_side_angstrom": 10.444, "positions_angstrom": {"Al": [[4.141, 8.538, 6.286], [4.748, 2.113, 6.899], [3.473, 3.19, 4.176], [9.238, 9.746, 10.354], [3.407, 2.917, 9.819], [1.759, 10.074, 6.872], [0.905, 1.457, 3.467], [3.045, 9.37, 3.973], [6.86, 0.855, 8.763], [8.887, 6.482, 0.364], [3.281, 6.364, 3.674], [3.73, 0.314, 9.495], [8.672, 8.463, 4.465], [6.857, 3.936, 8.186], [0.93, 1.276, 0.485], [2.959, 8.161, 8.903], [7.524, 2.15, 0.526], [3.324, 7.734, 1.361], [6.415, 9.08, 10.218], [7.175, 10.279, 6.517], [0.963, 3.997, 2.579], [8.284, 4.335, 2.563], [9.922, 0.937, 8.166], [8.542, 8.384, 8.146], [5.823, 8.32, 2.906], [9.998, 3.806, 10.091], [9.564, 5.351, 7.585], [6.772, 7.551, 5.976], [6.932, 4.416, 5.57], [0.093, 5.83, 4.319]], "B": [[4.954, 2.716, 1.649], [0.635, 7.69, 7.729], [8.88, 0.612, 4.325], [6.324, 6.642, 8.776], [1.168, 5.985, 0.772], [1.782, 4.178, 8.087]], "Ca": [[0.351, 3.107, 5.963], [5.651, 5.577, 0.787], [4.082, 5.485, 6.539], [0.425, 8.715, 2.466], [5.705, 1.108, 3.791]], "O": [[9.864, 4.498, 3.302], [1.481, 7.29, 8.703], [0.903, 8.558, 6.732], [1.63, 5.568, 3.371], [7.173, 9.503, 8.501], [2.475, 6.322, 0.743], [3.64, 7.408, 5.038], [5.999, 5.301, 8.89], [7.21, 7.08, 7.816], [5.803, 9.009, 6.146], [10.304, 5.321, 5.938], [0.184, 10.19, 0.833], [8.501, 8.118, 10.192], [8.965, 5.2, 9.519], [8.32, 1.109, 7.544], [4.127, 2.478, 2.684], [8.725, 3.288, 1.071], [4.566, 3.482, 0.571], [6.193, 5.959, 5.72], [4.7, 9.588, 3.443], [0.117, 6.852, 0.913], [7.055, 7.895, 4.125], [8.143, 4.347, 7.025], [2.641, 1.396, 0.042], [2.767, 9.863, 8.321], [0.799, 4.596, 0.811], [2.483, 8.036, 2.868], [9.215, 9.905, 3.645], [1.705, 2.971, 4.037], [4.651, 6.949, 2.337], [9.825, 9.696, 8.697], [5.876, 7.403, 9.813], [3.946, 4.834, 4.287], [5.439, 0.154, 9.845], [2.284, 4.064, 6.853], [3.963, 1.947, 8.476], [2.541, 4.24, 9.211], [9.883, 7.368, 3.978], [9.789, 7.119, 7.815], [8.298, 8.726, 6.225], [7.969, 0.532, 0.017], [4.039, 7.517, 7.705], [0.778, 1.065, 7.001], [0.363, 4.18, 8.302], [6.238, 2.22, 1.719], [1.729, 10.426, 3.46], [3.067, 9.842, 5.715], [4.159, 2.054, 5.282], [3.453, 8.831, 0.033], [9.814, 1.608, 4.357], [7.8, 5.748, 1.569], [7.28, 3.898, 3.95], [0.769, 2.281, 1.904], [5.917, 0.893, 7.188], [7.643, 0.641, 4.93], [10.337, 2.016, 9.644], [6.941, 2.627, 9.349], [6.536, 8.935, 1.49], [5.757, 3.59, 6.79]]}}, "structure_relaxed_by_dft": {"cubic_cell_side_angstrom": 10.436, "positions_angstrom": {"Al": [[4.132, 8.513, 6.287], [4.733, 2.101, 6.895], [3.461, 3.175, 4.178], [9.216, 9.728, 10.349], [3.388, 2.924, 9.796], [1.754, 10.061, 6.855], [0.888, 1.468, 3.456], [3.052, 9.408, 3.948], [6.849, 0.856, 8.771], [8.887, 6.462, 0.36], [3.305, 6.348, 3.679], [3.709, 0.31, 9.492], [8.682, 8.46, 4.491], [6.84, 3.938, 8.187], [0.919, 1.265, 0.486], [2.951, 8.142, 8.913], [7.522, 2.16, 0.532], [3.342, 7.752, 1.372], [6.363, 9.088, 10.217], [7.156, 10.274, 6.524], [0.976, 4.001, 2.561], [8.28, 4.33, 2.558], [9.906, 0.929, 8.156], [8.521, 8.368, 8.161], [5.847, 8.324, 2.902], [10.011, 3.798, 10.075], [9.555, 5.34, 7.583], [6.764, 7.542, 5.983], [6.933, 4.391, 5.566], [0.111, 5.824, 4.312]], "B": [[4.926, 2.705, 1.644], [0.622, 7.677, 7.714], [8.866, 0.623, 4.331], [6.285, 6.65, 8.779], [1.197, 5.981, 0.759], [1.8, 4.194, 8.045]], "Ca": [[0.34, 3.098, 5.96], [5.628, 5.558, 0.794], [4.095, 5.473, 6.54], [0.429, 8.696, 2.47], [5.711, 1.126, 3.78]], "O": [[9.868, 4.516, 3.274], [1.464, 7.284, 8.7], [0.904, 8.541, 6.712], [1.65, 5.569, 3.363], [7.156, 9.495, 8.531], [2.502, 6.348, 0.731], [3.663, 7.353, 5.065], [5.976, 5.3, 8.891], [7.174, 7.089, 7.822], [5.79, 8.998, 6.158], [10.286, 5.308, 5.928], [0.174, 10.171, 0.836], [8.511, 8.088, 10.171], [8.972, 5.186, 9.506], [8.3, 1.098, 7.541], [4.1, 2.454, 2.68], [8.734, 3.291, 1.07], [4.528, 3.486, 0.575], [6.215, 5.943, 5.717], [4.712, 9.588, 3.429], [0.125, 6.824, 0.922], [7.062, 7.903, 4.134], [8.132, 4.338, 7.029], [2.623, 1.401, 0.036], [2.757, 9.842, 8.308], [0.844, 4.579, 0.786], [2.503, 8.043, 2.885], [9.222, 9.902, 3.663], [1.694, 2.972, 4.032], [4.671, 6.964, 2.341], [9.811, 9.685, 8.689], [5.839, 7.404, 9.83], [3.975, 4.809, 4.263], [5.417, 0.172, 9.85], [2.281, 4.063, 6.798], [3.928, 1.94, 8.456], [2.597, 4.281, 9.145], [9.89, 7.367, 3.994], [9.764, 7.108, 7.794], [8.287, 8.73, 6.243], [7.971, 0.55, 0.013], [4.042, 7.502, 7.721], [0.764, 1.052, 6.984], [0.384, 4.178, 8.289], [6.221, 2.227, 1.709], [1.728, 0.002, 3.442], [3.058, 9.809, 5.698], [4.152, 2.033, 5.276], [3.447, 8.855, 0.04], [9.792, 1.632, 4.348], [7.793, 5.74, 1.562], [7.29, 3.868, 3.947], [0.758, 2.283, 1.895], [5.9, 0.888, 7.202], [7.625, 0.643, 4.933], [10.338, 2.013, 9.626], [6.924, 2.632, 9.35], [6.57, 8.951, 1.491], [5.75, 3.578, 6.789]]}}, "run_times": ["melt and quench on the learned potential PET-MAD-S 1.6 (with VASP's single points, to correct its pressure), 6 runs (98 to 100 atoms): 6,062 to 6,881 s each on 4 vCPUs (AMD EPYC).", "r²SCAN+rVV10 relaxation in VASP, 6 runs (98 to 100 atoms): 264 to 755 s each on 16 vCPUs (AMD EPYC, Intel Xeon).", "r²SCAN response to a field in VASP, 4 runs (100 atoms): 774 to 1,437 s each on 16 vCPUs (AMD EPYC).", "r²SCAN+rVV10 force constants in VASP, 4 runs (100 atoms): 456 to 1,082 s each on 16 vCPUs (AMD EPYC, Intel Xeon).", "r²SCAN+rVV10 elastic constants in VASP, 6 runs (98 to 100 atoms): 641 to 942 s each on 16 vCPUs (AMD EPYC, Intel Xeon).", "HSE06 levels in VASP, 4 runs (100 atoms): 110 to 175 s each on 16 vCPUs (AMD EPYC, Intel Xeon).", "r²SCAN optical spectrum in VASP, 4 runs (100 atoms): 367 to 628 s each on 16 vCPUs (AMD EPYC, Intel Xeon)."]}